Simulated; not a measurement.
{"formula": "ZnWO3F2", "space_group": "Cmcm", "property": "point defect", "of": {"defect": "V on Zn's site"}, "method": {"name": "HSE06 supercell at one k-point, with the atoms held where r²SCAN left them after a search in PBEsol, and corrected for its size", "program": "VASP 6.6.1, with our DFT code for the band gap and the permittivities, and pydefect 0.10.1 for the correction", "known_error": "Twelve levels of V to Ni in five semiconductors, none an oxide or halide, lay 0.2 eV too near the valence band on average and up to 0.75."}, "notes": ["Charges from +3 to −1 were calculated, in a supercell of 70 atoms whose images lie 9.6 Å apart. There, at one mean-value k-point, away from Γ, VASP relaxed 27 defect structures with PBEsol, and then, with r²SCAN, the best at each charge that the defect held. A relaxation stops, often at its first step in the second functional, once it is predicted to gain under 4 meV more in the first or 8 meV in the second, and that gain is counted. One that runs out of steps may have up to 50 meV left. The size correction (after Kumagai and Oba) uses a static permittivity of 9 to 62 by axis.", "Only the nearest neighbours are listed, so longer bonds may be left out.", "In such a compound of W, HSE06's gap may be too wide as well as too narrow, and the levels' depths err with it.", "The remaining notes are on the crystal's structure and ground state.", "In a wide-gap oxide of Ti, V, Nb, Ta, Mo or W, the gap in r²SCAN is typically 0 to 15% below the measured edge of absorption, by our tests."], "caution": "Some of these results are doubtful; see the notes after them.", "structure": {"cell": {"a": 3.655, "b": 10.042, "c": 9.627}, "sites": [["Zn", "4a", 0, 0, 0], ["W", "4c", 0, 0.2686, 0.25], ["O", "4c", 0, 0.8136, 0.25], ["O", "8f", 0, 0.157, 0.11], ["F", "8f", 0, 0.4296, 0.1095]], "relaxed_in": "r²SCAN", "starting_structure": "a calculated one from the Open Quantum Materials Database"}, "values": {"host_band_gap_eV": 5.04, "stable_charges": [3, 2, 1, 0], "transition_levels": [{"charges": "+3/+2", "above_valence_band_eV": 1.14, "below_conduction_band_eV": 3.9}, {"charges": "+2/+1", "above_valence_band_eV": 2.3, "below_conduction_band_eV": 2.74}, {"charges": "+1/0", "above_valence_band_eV": 4.09, "below_conduction_band_eV": 0.95}]}, "ground_state": {"method": "r²SCAN", "program": "our DFT code", "energy_above_hull_meV_per_atom": 14, "magnetic_order": "none"}, "notes_on_the_results": {"notes": ["VASP then ran HSE06 on five of the defect's structures and on the perfect cell, with the atoms held. Those are the states that were stable in r²SCAN or might become so, with any other spin that lay lowest in PBEsol but that neither of the two could hold, and the hybrid hasn't tested any other charge. The valence-band top is the perfect cell's highest level, moved by r²SCAN's step from its k-point to the true top, and the gap of 5.0 eV is HSE06's by our DFT code. These values leave out spin–orbit coupling, which narrows the ground state's gap by 0.03 eV.", "As the Fermi level rises through the gap, the defect's charge goes from +3 to +2, then +1, then 0. (+3/+2) lies 1.14 eV above the valence-band top and 3.90 eV below the conduction-band bottom. (+2/+1) lies 2.30 eV above the valence-band top and 2.74 eV below the conduction-band bottom. (+1/0) lies 4.09 eV above the valence-band top and 0.95 eV below the conduction-band bottom. No negative state was found to be stable in the gap.", "Counting from the valence-band top, the study from r²SCAN's energies, in the same gap, has (+3/+2) at 1.78 eV; (+2/+1) at 2.74 eV; (+1/0) at 3.91 eV.", "At a charge of +3, it has 2 O at 1.79 Å and 4 F at 1.86 Å, where Zn had 2 O at 1.90 Å and 4 F at 2.22 Å. At a charge of +2, with one unpaired electron and 87% of the atoms' spin on one V, it has 2 O at 1.79 to 1.88 Å and 4 F at 1.94 Å, where Zn had 2 O at 1.90 Å and 4 F at 2.22 Å. At a charge of +1, with two unpaired electrons and 90% of the atoms' spin on one V, it has 2 O at 1.92 Å and 4 F at 1.98 Å, where Zn had 2 O at 1.90 Å and 4 F at 2.22 Å. At a charge of 0, with three unpaired electrons and 77% of the atoms' spin on one V, it has 2 O at 1.93 Å and 4 F at 2.04 Å, where Zn had 2 O at 1.90 Å and 4 F at 2.22 Å.", "In HSE06 some of the charge is in a band at a charge of −1, so that state is left out.", "At a charge of +3, HSE06 leaves a force of 1.4 eV/Å, net of any in the perfect cell, on an atom, so that state might gain up to some tenths of an eV by relaxing.", "At a charge of +3 at least one starting structure didn't settle, or rearranged the whole cell, and is left out. Where V has a partly filled d or f shell, its levels are less sure, since its structures and spins come from semilocal functionals, and a hybrid too can misplace such a shell.", "The remaining notes are on the crystal's structure and ground state.", "The crystal's relaxation began in space group P2_1/m with 14 atoms in the primitive cell, and ended within 0.03 Å of the higher symmetry of space group Cmcm."]}, "run_times": {"this_property": ["Our DFT code, r²SCAN single point, 2 runs (14 atoms): 8 s (60 k-points) and 16 s (234 k-points) on 4 vCPUs (AMD EPYC).", "Our DFT code, HSE06 single point with band energies (14 atoms, 30 k-points, bands at 7 k-points): 61 s on 16 vCPUs (AMD EPYC).", "Our DFT code, r²SCAN single point with band energies (14 atoms, 108 k-points, bands at 4 k-points): 12 s on 4 vCPUs (AMD EPYC).", "Our DFT code, r²SCAN DFPT Γ-point phonons, permittivity and Born charges with their ground state (14 atoms, 60 k-points, further k-points of its own for the field's response): 36 s on 16 vCPUs (AMD EPYC).", "pydefect, finite-size charge corrections, 31 runs: 2 to 4 s each on 4 vCPUs, summing to 80 s.", "Its runs, timed or not, include those on the perfect crystal, and the semilocal search for the defect's structures."]}}